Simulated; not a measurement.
{"series": "Co in the voids of amorphous Ta–N", "what_changes": "the share of N", "about": "These values are gathered from the members' own records, and the series may have further members that aren't given here. A pair of members is compared in the methods that have both. The methods disagree on it if two put it in opposite orders, each by more than any stated margin, and it's otherwise too close to tell if one is within that margin. Signs are counted likewise. A percentage is null where the mean size is within the margin. Agreement between methods doesn't show that they're right.", "quantities": [{"quantity": "the mean solution energy of an extra atom that was put into a void, against its element, in eV", "methods_and_checks": ["Plane-wave PAW DFT, on paths that a learned potential proposed, in cells of 100 to 120 atoms that learned potentials quenched. The other methods are single points on them, and PBEsol's and RPBE's are scaled to their own volumes. This missed its check. It rests on three loose measurements of Cu's activation energy, with a mark of 25% on average. The last probably includes the energy of solution, and our mean top over the element is 58% under it. We found no value that we could use for amorphous Ta–N, Ta–Si–N, Ti–Si–N, W–N or a carbide. In 32 scored cases in metallic glasses the same barrier was on average 53% off, and too low in all. So these single hops' barriers and rates shouldn't be taken for those of long-range diffusion. No solution energy was checked. Sites differ, so in nitrides and carbides a case's mean solution energy has a standard error of about 0.24 eV (34% of its typical size), and its mean barrier one of 0.23 eV (18%). In other hosts those are 0.16 eV (26%) and 0.18 eV (16%)."]}, {"quantity": "the mean barrier of the lowest single hop that was found from where it came to rest, in eV", "methods_and_checks": ["Plane-wave PAW DFT, on paths that a learned potential proposed, in cells of 100 to 120 atoms that learned potentials quenched. The other methods are single points on them, and PBEsol's and RPBE's are scaled to their own volumes. This missed its check. It rests on three loose measurements of Cu's activation energy, with a mark of 25% on average. The last probably includes the energy of solution, and our mean top over the element is 58% under it. We found no value that we could use for amorphous Ta–N, Ta–Si–N, Ti–Si–N, W–N or a carbide. In 32 scored cases in metallic glasses the same barrier was on average 53% off, and too low in all. So these single hops' barriers and rates shouldn't be taken for those of long-range diffusion. No solution energy was checked. Sites differ, so in nitrides and carbides a case's mean solution energy has a standard error of about 0.24 eV (34% of its typical size), and its mean barrier one of 0.23 eV (18%). In other hosts those are 0.16 eV (26%) and 0.18 eV (16%)."], "members": [{"member": "amorphous Ta₄N"}, {"member": "amorphous Ta₂N"}, {"member": "amorphous TaN"}, {"member": "amorphous Ta₄N₅"}]}, {"quantity": "the mean energy at that hop's top, against the guest's element, in eV", "methods_and_checks": ["Plane-wave PAW DFT, on paths that a learned potential proposed, in cells of 100 to 120 atoms that learned potentials quenched. The other methods are single points on them, and PBEsol's and RPBE's are scaled to their own volumes. This missed its check. It rests on three loose measurements of Cu's activation energy, with a mark of 25% on average. The last probably includes the energy of solution, and our mean top over the element is 58% under it. We found no value that we could use for amorphous Ta–N, Ta–Si–N, Ti–Si–N, W–N or a carbide. In 32 scored cases in metallic glasses the same barrier was on average 53% off, and too low in all. So these single hops' barriers and rates shouldn't be taken for those of long-range diffusion. No solution energy was checked. Sites differ, so in nitrides and carbides a case's mean solution energy has a standard error of about 0.24 eV (34% of its typical size), and its mean barrier one of 0.23 eV (18%). In other hosts those are 0.16 eV (26%) and 0.18 eV (16%)."], "members": [{"member": "amorphous Ta₄N"}, {"member": "amorphous Ta₂N"}, {"member": "amorphous TaN"}, {"member": "amorphous Ta₄N₅"}]}]}